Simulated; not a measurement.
{"formula": "ScWN3", "space_group": "P2_1/m", "property": "electronic permittivity and Born charges", "method": {"name": "HSE06 perturbation theory, with the ions held, on the structure from r²SCAN", "program": "dft", "known_error": "In our tests of HSE06 on 19 crystals without moments, the electronic permittivity was typically 2% from the measured one, and at worst 35% too low."}, "notes": ["The indices and the reflectance, at normal incidence, hold well below the gap and above the vibrations, and the polarisability is by Clausius and Mossotti's relation. A single permittivity is a mean over directions, and the single index and the reflectance follow from the mean electronic permittivity. The principal indices are listed lowest first, and the birefringence is their spread.", "Tensors have x along a and y in the plane of a and b, and a Born tensor is that of the atom at its site's listed position, with a row for each direction of the field. An element's sites are numbered in the structure's order.", "The structure's stability wasn't tested in HSE06.", "The values leave out spin–orbit coupling.", "The remaining notes are on the crystal's structure and ground state.", "The gap in r²SCAN is typically 20 to 30% too narrow, by our tests."], "values": {"electronic_permittivity": 6.73, "refractive_index": 2.59, "principal_refractive_indices": [2.475, 2.59, 2.711], "birefringence": 0.236, "reflectance_below_the_gap": 0.197, "electronic_polarisability_Å3_per_formula_unit": 10.9, "electronic_permittivity_tensor": [[6.72, 0, 0.61], [0, 6.71, 0], [0.61, 0, 6.75]], "born_charges_e": [{"site": "Sc", "mean": 4.13, "tensor": [[4.68, 0, -0.29], [0, 3.94, 0], [0.64, 0, 3.77]]}, {"site": "W", "mean": 5.47, "tensor": [[4.91, 0, 1.33], [0, 5.92, 0], [0.85, 0, 5.58]]}, {"site": "N1", "mean": -3.49, "tensor": [[-3.27, 0, -1.71], [0, -2.6, 0], [-2.16, 0, -4.61]]}, {"site": "N2", "mean": -3.35, "tensor": [[-1.33, 0, -0.6], [0, -5.17, 0], [-0.12, 0, -3.54]]}, {"site": "N3", "mean": -2.76, "tensor": [[-4.99, 0, 1.28], [0, -2.09, 0], [0.78, 0, -1.2]]}]}, "structure": {"cell": {"a": 5.319, "b": 3.466, "c": 7.907, "beta": 107.91}, "sites": [["Sc", "2e", 0.0291, 0.25, 0.3276], ["W", "2e", 0.4823, 0.25, 0.8165], ["N", "2e", 0.2062, 0.25, 0.606], ["N", "2e", 0.6291, 0.25, 0.1129], ["N", "2e", 0.783, 0.25, 0.759]], "relaxed_in": "r²SCAN", "starting_structure": "a calculated one from the Open Quantum Materials Database"}, "ground_state": {"method": "r²SCAN", "program": "dft", "energy_above_hull_meV_per_atom": 4, "magnetic_order": "none"}, "run_times": {"this_property": ["HSE06 single point (10 atoms, 36 k-points): 9 s on 16 vCPUs (AMD EPYC).", "HSE06 DFPT permittivity and Born charges with their ground state (10 atoms, 36 k-points, further k-points of its own for the field's response): 98 s on 16 vCPUs (AMD EPYC).", "Together these used 29 vCPU-minutes."]}}